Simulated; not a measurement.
{"formula": "BiInSe3", "space_group": "R3m", "property": "point defect", "of": {"defect": "Fe on In's site"}, "method": {"name": "HSE06 supercell at one k-point, with the atoms held where r²SCAN+rVV10 left them after a search in PBEsol, and corrected for its size", "program": "VASP 6.6.1, with our DFT code for the band gap and the permittivities, our DFT code for the step to the valence-band top, and pydefect 0.10.1 for the correction", "known_error": "Twelve levels of V to Ni in five semiconductors, none an oxide or halide, lay 0.2 eV too near the valence band on average and up to 0.75. Any check of this hybrid's levels against measurement, here or in the notes, used r²SCAN's step from the supercell's highest filled level to the valence-band top. None was repeated with the hybrid's own step, which is used here. That step is calculated in our DFT code, and is taken to be the same in VASP."}, "notes": ["Charges from +3 to −3 were calculated, in a supercell of 50 atoms whose images lie 10.7 Å apart. There, at one mean-value k-point, away from Γ, VASP relaxed 32 defect structures with PBEsol, and then, with r²SCAN+rVV10, the best at each charge that the defect held. A relaxation stops, often at its first step in the second functional, once it is predicted to gain under 4 meV more in the first or 8 meV in the second, and that gain is counted. One that runs out of steps may have up to 50 meV left. The size correction (after Kumagai and Oba) uses a static permittivity of 13 to 53 by axis.", "Where Fe has a partly filled d or f shell, its levels are less sure, since its structures and spins are r²SCAN's, and a hybrid too can misplace such a shell.", "Only the nearest neighbours are listed, so longer bonds may be left out.", "The remaining notes are on the crystal's structure and ground state.", "The ground state's two gaps alone don't show whether spin–orbit coupling has inverted the bands.", "Without spin–orbit coupling, the gap in r²SCAN+rVV10 of a compound of Pb, Bi or Po can be far wider than the real one, as it is in PbTe and Bi₂Te₃.", "With spin–orbit coupling a gap in r²SCAN+rVV10 is usually too narrow, unless the bands are inverted, so it needn't be nearer the real one than the gap without."], "values": {"host_band_gap_eV": 1.22, "stable_charges": [0, -1], "transition_levels": [{"charges": "0/-1", "above_valence_band_eV": 0.27, "below_conduction_band_eV": 0.95}]}, "structure": {"cell": {"a": 4.046, "c": 28.743}, "sites": [["Bi", "3a", 0, 0, 0], ["In", "3a", 0, 0, 0.2021], ["Se", "3a", 0, 0, 0.3886], ["Se", "3a", 0, 0, 0.5968], ["Se", "3a", 0, 0, 0.8232]], "relaxed_in": "r²SCAN+rVV10", "starting_structure": "a calculated one from the Materials Project"}, "ground_state": {"method": "r²SCAN+rVV10", "program": "our DFT code", "energy_above_hull_meV_per_atom": 4, "magnetic_order": "none"}, "notes_on_the_results": {"notes": ["VASP then ran HSE06 on four of the defect's structures and on the perfect cell, with the atoms held. Those are the states that were stable in r²SCAN or might become so, and the hybrid hasn't tested any other charge. The valence-band top is the perfect cell's highest level, moved by HSE06's own step from its k-point to the true top, and the gap of 1.2 eV is HSE06's by our DFT code. These values leave out spin–orbit coupling, which narrows the ground state's gap by 0.51 eV. The step from the perfect cell's highest filled level to the valence-band top is 0.18 eV, by two HSE06 runs in our DFT code on r²SCAN+rVV10's structures: the perfect supercell at its one k-point, and the crystal's own cell on a k-mesh. Having only one k-point shifts that level, usually downwards through the exact exchange, and counting the step from it cancels that error.", "As the Fermi level rises through the gap, the defect's charge goes from 0 to −1. (0/−1) lies 0.27 eV above the valence-band top and 0.95 eV below the conduction-band bottom. No positive state was found to be stable in the gap (though the crossing (+1/0) lies only 0.32 eV inside the valence band).", "Counting from the valence-band top, the study from r²SCAN+rVV10's energies, in the same gap, has (0/−1) at 0.64 eV.", "At a charge of −1, with four unpaired electrons and 94% of the atoms' spin on one Fe, it has 6 Se at 2.53 to 3.00 Å, where In had 6 Se at 2.68 to 2.93 Å. At a charge of 0, with five unpaired electrons and 85% of the atoms' spin on one Fe, it has 6 Se at 2.45 to 3.08 Å, where In had 6 Se at 2.68 to 2.93 Å."]}, "run_times": {"this_property": ["Our DFT code, r²SCAN single point, 2 runs (5 atoms): 8 s (100 k-points) and 16 s (392 k-points) on 4 vCPUs (AMD EPYC).", "Our DFT code, r²SCAN single point with band energies, 3 runs (5 atoms): from 7 s (144 k-points, bands at 4 k-points) to 13 s (100 k-points, bands at 33 k-points) on 4 vCPUs (AMD EPYC), summing to 32 s.", "Our DFT code, HSE06 single point with band energies (5 atoms, 121 k-points, bands at 7 k-points): 2.3 min on 16 vCPUs (AMD EPYC).", "Our DFT code, r²SCAN DFPT Γ-point phonons, permittivity and Born charges with their ground state (5 atoms, 200 k-points, further k-points of its own for the field's response): 36 s on 16 vCPUs (AMD EPYC).", "pydefect, finite-size charge corrections, 40 runs: 1 to 4 s each on 4 vCPUs (AMD EPYC), summing to 95 s.", "Our DFT code, HSE06 single point of the perfect supercell for the step to the valence-band top (50 atoms, 1 k-point): 28 s on 16 vCPUs (Intel Xeon).", "Our DFT code, HSE06 single point with band edges for the step to the valence-band top (5 atoms, 147 k-points): 22 s on 16 vCPUs (Intel Xeon).", "Its runs, timed or not, include those on the perfect crystal, and the semilocal search for the defect's structures."]}}